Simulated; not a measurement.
{"formula": "Ta3Si", "space_group": "Pnma", "property": "orbital make-up of the electronic states", "method": {"name": "r²SCAN, with Löwdin's projections of the states", "program": "our DFT code", "known_error": "In our tests on 61 crystals, our DFT code and VASP agreed within 0.05 eV on a centre and 1 point on a share nine times in ten, but another choice of orbitals often changes a share by 10 to 60% of itself, and typically moves a centre by 0.1 eV, or by 0.3 for an early metal's d and 0.7 for a metal's p."}, "notes": ["Our DFT code projects the states on free atoms' orbitals, made orthogonal by Löwdin's method, and our own script averages over energy, so counts and shares are approximate.", "A shell's centre is the mean energy of the middle 80% of its filled states, over all its element's atoms, and its marks are the means around their 10% and 90% points. Its count includes its share of the bonds, so a formally empty shell has one too.", "Energies are from the Fermi level, and states are counted down to −17 eV. A shell may have gaps between its marks, so its centre is a mean and needn't be a level. Weight in a distant band can pull a mark far out, and the centre too.", "Densities of states are of both spins, and are converged to about 5%, except beside narrow peaks and in dips. Those at the Fermi level are averaged over about 0.1 eV, so beside a steep edge they take in its tail.", "The rest of the states lies in shells that aren't named, such as most elements' outer s, or in no orbital, as between the atoms. Most metals' empty p shells aren't projected on, so their neighbours' counts and shares take in part of that weight.", "These states are calculated without spin–orbit coupling, which would split Ta 5d."], "structure": {"cell": {"a": 6.116, "b": 8.252, "c": 5.341}, "sites": [["Ta", "4c", 0.0205, 0.25, 0.1259], ["Ta", "8d", 0.2113, 0.0371, 0.6255], ["Si", "4c", 0.4025, 0.25, 0.9034]], "relaxed_in": "r²SCAN", "starting_structure": "a calculated one from the Alexandria database"}, "values": {"filled_shells": {"Ta 5d": {"electrons_per_atom": 4.1, "centre_eV": -2.46, "lower_mark_eV": -5.4, "upper_mark_eV": -0.7}, "Si 3p": {"electrons_per_atom": 3.0, "centre_eV": -3.98, "lower_mark_eV": -6.2, "upper_mark_eV": -1.8}}, "states_at_the_fermi_level_per_eV_per_atom": 0.37, "mean_states_per_eV_per_atom_in_ranges_from_the_fermi_level": {"−1.5 to 0 eV": 0.63, "−0.3 to 0 eV": 0.36, "0 to 0.3 eV": 0.58, "0 to 1.5 eV": 0.59}, "shares_at_the_fermi_level_percent": {"Ta 5d": 89, "Si 3p": 4, "the rest": 7}, "states_at_the_fermi_level_per_eV_per_atom_of_its_element": {"Ta 5d": 0.44, "Si 3p": 0.052}}, "ground_state": {"method": "r²SCAN", "program": "our DFT code", "energy_above_hull_meV_per_atom": 96, "magnetic_order": "none"}, "notes_on_the_results": {"notes": ["Within 1.5 eV of the Fermi level the density of states, per eV and atom and averaged over about 0.1 eV, is highest (0.92) at the lower end of that range. Within 1.5 eV of the Fermi level it is lowest (0.35) at −0.05 eV.", "The remaining notes are on the crystal's structure and ground state.", "The crystal lies 96 meV per atom above another structure of this formula, one from the Materials Project in space group P4_2/n."]}, "run_times": {"this_property": ["Our DFT code, r²SCAN single point with density of states (16 atoms, 210 k-points, 1,056-point k-mesh for the density of states): 35 s on 16 vCPUs (AMD EPYC)."]}}